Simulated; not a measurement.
{"formula": "Cs2BaZnF6", "space_group": "Fm-3m", "property": "effective masses", "method": {"name": "r²SCAN without spin–orbit coupling or phonons, as the bare bands' conductivity masses, averaged over each edge's carriers at 300 K", "program": "The DFT code and BoltzTraP2 26.3.1", "known_error": "In our tests against HSE06 with spin–orbit coupling, r²SCAN's mean masses were 8% off for the electrons of 12 semiconductors and 13% off for the holes of nine, which were mostly too light."}, "notes": ["The distance to the next band is the least at one k-point, among the states within 0.1 eV of the edge.", "The remaining notes are on the crystal's structure and ground state.", "The gap of a halide in r²SCAN is typically 25 to 35% too narrow, by our tests."], "values": {"electron_mass_mₑ": 0.45, "electron_density_of_states_mass_mₑ": 0.44, "effective_density_of_conduction_states_at_300_K_per_cm3": 7.4e+18, "conduction_bottom_at": "Γ", "distance_to_the_next_conduction_band_eV": 1.18, "hole_mass_mₑ": 2.0, "hole_density_of_states_mass_mₑ": 15, "effective_density_of_valence_states_at_300_K_per_cm3": 1.4e+21, "valence_top_at": "L", "distance_to_the_next_valence_band_eV": 0.0}, "structure": {"cell": {"a": 9.175}, "sites": [["Cs", "8c", 0.25, 0.25, 0.25], ["Ba", "4a", 0, 0, 0], ["Zn", "4b", 0.5, 0.5, 0.5], ["F", "24e", 0.2768, 0, 0]], "relaxed_in": "r²SCAN", "starting_structure": "a calculated one from the Alexandria database"}, "ground_state": {"method": "r²SCAN", "program": "dft", "energy_above_hull_meV_per_atom": 38, "magnetic_order": "none"}, "notes_on_the_results": {"notes": ["Two bands meet at the valence top, to within 5 meV."]}, "run_times": {"this_property": ["r²SCAN single point with band energies, 3 runs (10 atoms, 4×4×4 k-mesh): from 3 s (bands at 1 k-point) to 9 s (bands at 20 k-points) on 4 vCPUs (Intel Xeon), summing to 16 s.", "r²SCAN single point with band energies, 4 runs (10 atoms, 4×4×4 k-mesh): from 11 s (bands at 251 k-points) to 15 s (bands at 320 k-points) on 16 vCPUs (Intel Xeon), summing to 50 s.", "BoltzTraP2, band interpolation and Boltzmann transport (10 atoms, 3 bands, 371 irreducible k-points): 11 s on 4 vCPUs (AMD EPYC).", "Together these used 15 vCPU-minutes."]}}